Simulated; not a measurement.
{"formula": "Ca2Bi2O2S3", "space_group": "C2/m", "property": "surface energy and band edges", "of": {"face": "(2 0 -1)", "termination": "S, with Bi at 1.63 Å beneath it as cut"}, "method": {"name": "r²SCAN on a slab, with HSE06 for the band edges that are marked so", "program": "dft", "known_error": "In our tests on ten faces, ionisation energies were on average 0.4 eV off in HSE06 and 0.8 in r²SCAN, and up to 1.1 and 1.7 too low (MgO), and seven faces' affinities 0.3 and 0.4 eV off on average, and up to 0.9 and 1.2; the surface energy is untested."}, "notes": ["The cut isn't flat, but goes round some atoms.", "The cut breaks 13.0 Ca–S (2.98 Å) bonds per nm², besides 6.5 Bi–S (3.40 Å) contacts, for the two new faces together.", "The slab is bare and stoichiometric. A learned potential (PET-OMat) chose its cut and starting positions, from which r²SCAN relaxed it, with its middle held. A reconstruction may have been missed.", "The remaining notes are on the crystal's structure and ground state.", "Without spin–orbit coupling, the gap in r²SCAN of a compound of Pb, Bi or Po can be far wider than the real one, as it is in PbTe and Bi₂Te₃.", "With spin–orbit coupling a gap in r²SCAN is usually too narrow, so it needn't be nearer the real one than the gap without."], "caution": "Some of these results are doubtful; see the notes after them.", "values": {"surface_energy_J_per_m2": 0.27, "ionisation_energy_eV": 5.08, "electron_affinity_eV": 3.06, "ionisation_energy_hse06_eV": 5.28, "electron_affinity_hse06_eV": 2.96, "gap_at_face_eV": 2.02, "tensile_surface_stress_averaged_over_directions_N_per_m": 0.7, "outer_atoms_move_out_from_slab_middle_A": {"S": -0.67}}, "structure": {"cell": {"a": 12.805, "b": 3.916, "c": 9.927, "beta": 127.9}, "sites": [["Ca", "4i", 0.1068, 0, 0.361], ["Bi", "4i", 0.292, 0, 0.8559], ["O", "4i", 0.2901, 0, 0.6406], ["S", "2a", 0, 0, 0], ["S", "4i", 0.3955, 0, 0.2637]], "relaxed_in": "r²SCAN", "starting_structure": "a calculated one, made by putting other elements into a structure from the Materials Project or the Crystallography Open Database and relaxing it with the learned potential PET-OMat", "slab": {"atoms": 27, "thickness_A": 19.2, "surface_cell": {"a": 3.92, "b": 8.08, "gamma": 104.0}}}, "ground_state": {"method": "r²SCAN", "program": "dft", "energy_above_hull_meV_per_atom": 13, "magnetic_order": "none"}, "notes_on_the_results": {"notes": ["Relaxing moves S atoms by up to 1.2 Å, so the values are of a face that has rearranged, and may no longer end as it was cut.", "The values leave out spin–orbit coupling, which takes the crystal's gap from 2.02 to 1.52 eV, and can move both band edges."]}, "run_times": {"this_property": ["The learned potential PET-OMat, first guess at the structure, which DFT may not use (9 atoms): 11 s on 4 vCPUs (AMD EPYC).", "The learned potential PET-OMat, screening and relaxations of candidate slabs, 3 runs (at most 128 atoms): from 51 s (1 face) to 5.5 min (16 faces) on 16 vCPUs (AMD EPYC), summing to 7.3 min.", "r²SCAN relaxation in a fixed cell, 7 runs (cell with vacuum): from 13 s (18 atoms, 10 k-points, 7 steps) to 64 s (54 atoms, 9 k-points, 12 steps) on 16 vCPUs (AMD EPYC), summing to 3.8 min.", "r²SCAN single point, 10 runs: from 8 s (9 atoms, 60 k-points) to 41 s (27 atoms, 12 k-points, cell with vacuum) on 4 vCPUs (AMD EPYC), summing to 3.5 min.", "r²SCAN single point, 4 runs (cell with vacuum): from 16 s (36 atoms, 9 k-points) to 25 s (54 atoms, 9 k-points) on 16 vCPUs (AMD EPYC), summing to 81 s.", "r²SCAN single point with band energies, 3 runs (cell with vacuum): from 34 s (27 atoms, 18 k-points, bands at 32 k-points) to 49 s (54 atoms, 9 k-points, bands at 20 k-points) on 16 vCPUs (AMD EPYC), summing to 2.1 min.", "r²SCAN single point with band energies, 2 runs (9 atoms, bands at 1 k-point): 8 s (60 k-points) and 8 s (54 k-points) on 4 vCPUs (AMD EPYC).", "HSE06 single point with band energies (9 atoms, 60 k-points, bands at 2 k-points): 14 s on 16 vCPUs (AMD EPYC).", "HSE06 single point, 3 runs (cell with vacuum): from 27 s (18 atoms, 8 k-points) to 66 s (27 atoms, 8 k-points) on 16 vCPUs (AMD EPYC), summing to 2.3 min.", "Together these used 4.8 vCPU-hours.", "These runs were for 4 cuts of its faces together."]}}